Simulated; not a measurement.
{"formula": "Y5Fe2Bi", "space_group": "I4/mcm", "property": "altermagnetism and spin splitting", "method": {"name": "r²SCAN", "program": "dft", "known_error": "Its classing of a given order agreed with a second analysis for all 137 antiferromagnets in our tests, so it is as sure as the calculated order and structure."}, "notes": ["These values belong to the calculated collinear order, which may well not be the real one, and another order would have others.", "The values leave out spin–orbit coupling.", "The remaining notes are on the crystal's structure and ground state.", "r²SCAN puts the magnetic metals Cr, Fe and Co too low in energy beside many of their compounds, so one that has been made can seem unstable, most of all where that element is among its competing phases.", "r²SCAN can give a metal moments that are too large, or that the real one lacks, and can choose the wrong order."], "caution": "The crystal's structure or ground state is in some doubt; see the notes after the results.", "structure": {"cell": {"a": 7.554, "c": 14.875}, "sites": [["Y", "4c", 0, 0, 0], ["Y", "16l", 0.1675, 0.6675, 0.1346], ["Fe", "8h", 0.3853, 0.8853, 0], ["Bi", "4a", 0, 0, 0.25]], "relaxed_in": "r²SCAN", "starting_structure": "a calculated one from the Alexandria database"}, "values": {"is_altermagnet": false, "largest_spin_moment_within_a_sphere_μB": 2.66, "best_other_order_less_best_altermagnet_meV_per_magnetic_atom": -104}, "ground_state": {"method": "r²SCAN", "program": "dft", "energy_above_hull_meV_per_atom": 64, "magnetic_order": "antiferromagnetic"}, "notes_on_the_results": {"notes": ["In the calculated order, spins are parallel out to 2.45 Å, and opposed in half of the Fe–Fe pairs at 4.29 Å and in all at 6.07 Å. The real crystal's pattern can be another.", "It isn't an altermagnet, since a translation takes one spin's atoms to the other's, which makes the two spins' bands the same at every k-point. Of the orders that were searched, the best altermagnet lies 104 meV per Fe higher. That compares the best order of each sort on the structure and k-points of the search's rougher runs, and so leaves out what each gains by relaxing.", "The remaining notes are on the crystal's structure and ground state.", "In its magnetic order, a distortion strains the crystal by up to 1.4% and shifts atoms by up to 0.05 Å, which is averaged out in the structure that is given."]}}